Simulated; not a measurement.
{"material": "amorphous SiO₂/largely crystalline HfO₂ with an oxide layer of 50% Nb and 50% Tl", "family": "dipole layers between amorphous silica and largely crystalline hafnia", "design": {"dopant": "Nb", "codopant": "Tl", "share": 50}, "added_cations_1e14_per_cm2": {"Nb": 3.63, "Tl": 3.63}, "method": "Learned potentials made this structure. NEP89 quenched the two films, and PET-MAD relaxed them, and then, with every mass set to 25 u, melted the middle of the stack at 5000 K, held it at 3200 K for 4.5 ps, cooled it to 1400 K in 9 ps and then to 100 K, and relaxed it. r²SCAN at 500 eV (PAW, Γ point, dipole correction) then relaxed it for up to 12 steps, towards 0.12 eV/Å. Atoms tagged 0 stayed where the potentials put them, and those tagged 2 moved as one body. The undoped stacks' and crystalline oxides' values were calculated beforehand in the DFT code, with the same PAW files. A threshold shift is the vacuum step of a blank, which is the same stack with a layer of HfO₂, less this stack's.", "check_against_measurements": "This method missed its check: for six elements, differences between mean shifts were 0.32 V off, where 0.25 was allowed and predicting no change gives 0.44. That supports a large change's direction, and not its size. The other quantities are unchecked. No measured shift was compared for Nb. No measured shift was compared for Tl.", "limits": "There is no silicon channel, gate metal or fixed charge, and the layer was put at the interface by hand. The potentials have no explicit long-range electrostatics. PET-MAD's energies favour large dipoles more than r²SCAN's do, so it probably exaggerates differences between layers. The slab's free faces can set its gap. The melt's height is fixed by an assumed volume for each oxide, which the added thickness mostly repeats.", "note": "This is one small glass. Its step scatters from glass to glass by 0.6 to 1.2 V, depending on the layer, so only the mean of many is a prediction. A state's shares are as the DFT code divides it among the atoms, and another division would give other shares.", "zero_of_the_shifts": "The blank only adds HfO₂ to HfO₂, which should shift nothing, yet its vacuum step lies 0.26 ± 0.05 V from that of the stack with no layer, for an unknown cause. So the zero of these shifts is unsure by about that much, and those from the blank were mostly more negative than the measured ones.", "threshold_shift_of_all_cells_V": {"mean": -0.577, "standard_error": 0.077, "cells": 125, "mean_from_the_stack_with_no_layer": -0.313}, "r2SCAN": {"vacuum_step_hafnia_less_silica_eV": -0.195, "slab_gap_eV": 3.179, "highest_filled_state_shares": {"O": 0.95, "Si": 0.0, "Hf": 0.05, "Tl": 0.0, "Nb": 0.0}, "lowest_empty_state_shares": {"O": 0.3, "Si": 0.01, "Hf": 0.04, "Tl": 0.01, "Nb": 0.64}, "threshold_shift_V": -1.094, "largest_force_left_eV_per_angstrom": 0.118, "dopants": {"Nb": {"effective_coordination_number": 4.68, "oxygen_bond_angstrom": 1.916, "share_of_its_oxygens_on_Si": 0.24, "share_of_its_oxygens_on_Hf": 0.47}, "Tl": {"effective_coordination_number": 4.39, "oxygen_bond_angstrom": 2.765, "share_of_its_oxygens_on_Si": 0.35, "share_of_its_oxygens_on_Hf": 0.4}}, "Si_O_Si_bridges": 46, "oxygens_on_one_Si": 4, "O_O_bonds": 0}, "structure_from_the_learned_potentials": {"cell_angstrom": [10.5, 10.5, 29.0], "elements": "O O O Si O Si Si Si Si O O O Si O O Si O O Si O Si O O Si O Si O Si O Si O O O O O Si O O Si O Si O O O O O O Si O O O O O O O Si O Si Si Si Si O Si O O O O O Si O O O O Hf O Hf Hf O O O O O O O O O Hf Hf O O O Hf O Hf O O O O Hf O Hf O O O Hf O Hf Hf O O O O Hf Hf Hf O Hf Hf O Hf O O O Hf Hf Hf O O O Hf O Hf O O O O O O O O Hf O O O Tl Tl O Nb Nb O O O Nb O O O O Tl Tl O O Nb O O", "tags": "10100111100101111100001100001000111111010101001000010001111010110101010022122122122221112121112222212211211121221221111211112212122111212111122211111111111111111111", "positions_angstrom": [[2.512, 5.037, 10.236], [8.64, 5.703, 7.373], [2.134, 9.798, 9.047], [5.654, 4.928, 6.563], [6.681, 10.021, 8.672], [5.993, 0.997, 8.993], [10.152, 4.043, 11.014], [2.886, 6.29, 11.232], [1.455, 4.719, 9.026], [6.353, 4.644, 8.009], [8.553, 8.902, 7.254], [2.533, 1.107, 11.738], [1.719, 0.686, 8.354], [7.84, 0.923, 11.881], [7.752, 6.69, 11.883], [9.023, 10.436, 11.36], [4.697, 0.816, 10.003], [3.959, 9.464, 11.807], [2.967, 1.622, 5.784], [2.766, 3.223, 5.473], [8.082, 9.222, 8.752], [2.188, 3.916, 7.842], [8.337, 7.7, 9.545], [1.127, 1.623, 11.188], [8.873, 7.211, 5.225], [7.969, 4.474, 8.219], [9.904, 9.843, 5.213], [2.728, 4.519, 6.427], [9.949, 5.68, 11.214], [0.227, 0.651, 5.754], [0.451, 7.987, 6.595], [4.494, 1.259, 5.291], [8.841, 3.194, 11.338], [8.991, 10.155, 9.754], [8.076, 5.012, 9.738], [2.859, 8.375, 9.155], [1.29, 1.636, 9.578], [5.338, 10.278, 15.177], [8.563, 2.838, 5.832], [4.83, 1.347, 12.653], [8.208, 5.837, 5.802], [6.945, 2.082, 9.772], [2.876, 1.287, 7.379], [6.445, 3.281, 12.189], [8.455, 3.114, 7.445], [5.592, 3.574, 5.697], [0.796, 3.123, 11.775], [9.53, 8.482, 6.041], [0.432, 0.506, 7.37], [6.58, 5.996, 5.754], [1.726, 0.815, 5.092], [2.199, 7.585, 10.441], [4.114, 5.325, 6.688], [0.811, 6.047, 8.381], [7.326, 1.817, 5.416], [7.391, 8.192, 12.444], [6.353, 8.747, 11.323], [4.038, 0.566, 11.504], [4.834, 8.336, 11.004], [1.43, 6.865, 7.129], [7.441, 2.4, 11.299], [1.761, 5.754, 5.978], [8.565, 6.37, 10.498], [0.127, 3.92, 9.473], [8.563, 4.352, 5.146], [4.462, 6.79, 11.339], [5.712, 1.647, 7.53], [4.45, 8.521, 9.435], [5.797, 2.002, 5.959], [10.483, 0.565, 11.685], [2.737, 7.598, 7.759], [9.898, 2.016, 5.45], [8.281, 3.024, 22.094], [9.755, 10.023, 23.479], [1.399, 10.019, 18.212], [9.756, 3.023, 23.479], [1.917, 8.273, 22.376], [6.806, 8.077, 20.085], [0.55, 4.771, 23.846], [3.03, 6.523, 22.091], [4.2, 7.196, 14.609], [5.751, 6.525, 21.897], [8.609, 1.274, 23.907], [3.358, 4.773, 23.905], [8.279, 6.526, 22.095], [4.48, 4.553, 19.588], [5.817, 3.03, 19.776], [5.248, 1.351, 16.541], [0.55, 8.274, 23.85], [6.894, 8.395, 16.726], [5.75, 10.023, 21.898], [2.928, 8.561, 18.499], [6.978, 4.73, 20.281], [0.29, 6.583, 19.807], [0.504, 3.022, 21.891], [5.799, 1.273, 23.854], [3.033, 3.023, 22.091], [8.61, 8.275, 23.908], [4.504, 3.022, 23.481], [4.634, 2.095, 18.426], [7.168, 1.274, 22.383], [3.357, 1.274, 23.904], [9.335, 4.939, 16.388], [5.126, 4.977, 13.731], [7.169, 4.774, 22.381], [9.752, 1.269, 20.04], [5.707, 6.343, 19.787], [0.108, 9.956, 19.799], [0.501, 10.022, 21.892], [9.705, 4.796, 19.812], [0.502, 6.524, 21.892], [8.611, 4.776, 23.906], [8.011, 8.149, 18.515], [7.166, 8.275, 22.384], [1.92, 4.772, 22.376], [1.745, 1.366, 20.23], [2.936, 4.979, 18.409], [2.816, 1.144, 18.484], [1.463, 6.507, 17.949], [4.501, 10.023, 23.482], [1.657, 8.228, 20.181], [1.442, 5.805, 15.166], [1.71, 4.918, 20.172], [8.404, 4.72, 18.257], [1.918, 1.274, 22.375], [9.755, 6.524, 23.479], [9.564, 8.219, 20.082], [5.799, 4.772, 23.851], [1.907, 3.16, 18.265], [4.502, 6.522, 23.481], [5.754, 3.022, 21.897], [8.217, 1.389, 18.603], [3.209, 3.452, 14.014], [9.459, 6.737, 18.132], [3.357, 8.273, 23.903], [3.93, 6.863, 18.989], [0.55, 1.274, 23.847], [7.016, 1.428, 20.2], [6.95, 6.224, 18.205], [9.559, 2.877, 18.151], [0.401, 3.023, 19.733], [3.029, 10.024, 22.092], [8.278, 10.024, 22.095], [5.798, 8.273, 23.856], [7.624, 5.342, 14.204], [1.347, 2.295, 15.373], [3.222, 1.114, 16.502], [3.4, 5.514, 14.595], [0.1, 6.327, 16.377], [7.044, 3.211, 18.158], [6.939, 0.665, 17.23], [5.809, 2.655, 15.156], [5.405, 8.507, 15.578], [9.976, 7.78, 15.55], [2.428, 6.024, 12.742], [6.829, 8.13, 13.932], [3.589, 5.039, 16.426], [8.548, 10.07, 15.384], [1.186, 8.258, 13.43], [8.991, 9.959, 18.343], [3.993, 8.515, 16.768], [5.002, 3.063, 13.559], [8.777, 9.081, 12.253], [3.903, 10.079, 19.085]]}, "structure_after_r2SCAN": {"cell_angstrom": [10.5, 10.5, 29.0], "elements": "O O O Si O Si Si Si Si O O O Si O O Si O O Si O Si O O Si O Si O Si O Si O O O O O Si O O Si O Si O O O O O O Si O O O O O O O Si O Si Si Si Si O Si O O O O O Si O O O O Hf O Hf Hf O O O O O O O O O Hf Hf O O O Hf O Hf O O O O Hf O Hf O O O Hf O Hf Hf O O O O Hf Hf Hf O Hf Hf O Hf O O O Hf Hf Hf O O O Hf O Hf O O O O O O O O Hf O O O Tl Tl O Nb Nb O O O Nb O O O O Tl Tl O O Nb O O", "tags": "10100111100101111100001100001000111111010101001000010001111010110101010022122122122221112121112222212211211121221221111211112212122111212111122211111111111111111111", "positions_angstrom": [[2.54, 5.052, 10.215], [8.64, 5.703, 7.373], [2.143, 9.799, 9.034], [5.654, 4.928, 6.563], [6.681, 10.021, 8.672], [6.01, 1.0, 8.987], [10.202, 4.026, 10.994], [2.926, 6.304, 11.21], [1.472, 4.727, 9.025], [6.353, 4.644, 8.009], [8.553, 8.902, 7.254], [2.583, 1.089, 11.73], [1.719, 0.686, 8.354], [7.888, 0.896, 11.84], [7.803, 6.649, 11.834], [9.08, 10.415, 11.335], [4.724, 0.832, 10.0], [4.024, 9.452, 11.788], [2.967, 1.622, 5.784], [2.766, 3.223, 5.473], [8.082, 9.222, 8.752], [2.188, 3.916, 7.842], [8.361, 7.687, 9.516], [1.178, 1.617, 11.19], [8.873, 7.211, 5.225], [7.969, 4.474, 8.219], [9.904, 9.843, 5.213], [2.728, 4.519, 6.427], [10.005, 5.667, 11.165], [0.227, 0.651, 5.754], [0.451, 7.987, 6.595], [4.494, 1.259, 5.291], [8.906, 3.157, 11.305], [9.024, 10.144, 9.726], [8.1, 4.991, 9.731], [2.88, 8.385, 9.147], [1.32, 1.64, 9.578], [5.609, 10.234, 15.118], [8.563, 2.838, 5.832], [4.905, 1.321, 12.649], [8.208, 5.837, 5.802], [7.003, 2.067, 9.729], [2.876, 1.287, 7.379], [6.504, 3.277, 12.1], [8.455, 3.114, 7.445], [5.592, 3.574, 5.697], [0.855, 3.124, 11.757], [9.53, 8.482, 6.041], [0.432, 0.506, 7.37], [6.58, 5.996, 5.754], [1.726, 0.815, 5.092], [2.231, 7.601, 10.434], [4.114, 5.325, 6.688], [0.811, 6.047, 8.381], [7.326, 1.817, 5.416], [7.472, 8.151, 12.385], [6.409, 8.72, 11.29], [4.093, 0.56, 11.507], [4.886, 8.329, 10.965], [1.43, 6.865, 7.129], [7.503, 2.372, 11.255], [1.761, 5.754, 5.978], [8.618, 6.353, 10.46], [0.156, 3.901, 9.45], [8.563, 4.352, 5.146], [4.511, 6.779, 11.265], [5.712, 1.647, 7.53], [4.473, 8.543, 9.405], [5.797, 2.002, 5.959], [10.532, 0.555, 11.668], [2.737, 7.598, 7.759], [9.898, 2.016, 5.45], [8.594, 2.963, 21.986], [10.068, 9.962, 23.37], [1.696, 9.963, 18.096], [10.07, 2.962, 23.37], [2.231, 8.212, 22.267], [7.098, 8.012, 19.982], [0.864, 4.71, 23.738], [3.344, 6.462, 21.983], [4.318, 7.224, 14.526], [6.065, 6.464, 21.789], [8.923, 1.213, 23.799], [3.672, 4.712, 23.797], [8.592, 6.465, 21.987], [4.8, 4.479, 19.439], [6.128, 2.96, 19.678], [5.565, 1.319, 16.46], [0.863, 8.212, 23.741], [7.176, 8.386, 16.64], [6.064, 9.962, 21.789], [3.202, 8.492, 18.414], [7.294, 4.668, 20.158], [0.572, 6.528, 19.722], [0.817, 2.961, 21.782], [6.112, 1.211, 23.746], [3.346, 2.962, 21.982], [8.923, 8.214, 23.799], [4.818, 2.961, 23.373], [4.96, 1.967, 18.36], [7.481, 1.213, 22.274], [3.67, 1.213, 23.796], [9.52, 4.912, 16.286], [5.287, 4.968, 13.663], [7.483, 4.713, 22.273], [10.073, 1.214, 19.921], [5.999, 6.28, 19.687], [0.406, 9.89, 19.698], [0.815, 9.961, 21.784], [10.009, 4.736, 19.724], [0.815, 6.462, 21.784], [8.924, 4.714, 23.798], [8.292, 8.093, 18.423], [7.479, 8.213, 22.276], [2.233, 4.71, 22.267], [2.069, 1.323, 20.116], [3.226, 4.94, 18.332], [3.119, 1.066, 18.376], [1.73, 6.454, 17.867], [4.815, 9.961, 23.374], [1.935, 8.176, 20.081], [1.647, 5.628, 15.138], [2.017, 4.851, 20.069], [8.671, 4.662, 18.192], [2.232, 1.212, 22.266], [10.068, 6.462, 23.37], [9.847, 8.167, 19.987], [6.112, 4.711, 23.743], [2.21, 3.108, 18.142], [4.816, 6.46, 23.373], [6.067, 2.961, 21.788], [8.537, 1.336, 18.494], [3.354, 3.452, 13.968], [9.728, 6.668, 18.06], [3.67, 8.212, 23.795], [4.206, 6.805, 18.94], [0.863, 1.213, 23.738], [7.34, 1.368, 20.084], [7.217, 6.181, 18.093], [9.865, 2.844, 18.048], [0.716, 2.971, 19.626], [3.343, 9.962, 21.983], [8.592, 9.963, 21.986], [6.111, 8.212, 23.748], [7.84, 5.197, 14.112], [1.557, 2.27, 15.388], [3.529, 1.097, 16.395], [3.588, 5.517, 14.543], [0.334, 6.258, 16.314], [7.33, 3.142, 18.053], [7.312, 0.659, 17.044], [6.023, 2.669, 15.085], [5.669, 8.464, 15.507], [10.305, 7.742, 15.48], [2.505, 6.05, 12.723], [6.949, 8.051, 13.877], [3.885, 5.048, 16.349], [8.86, 10.035, 15.333], [1.609, 8.414, 13.554], [9.299, 9.898, 18.228], [4.26, 8.452, 16.699], [5.128, 3.052, 13.524], [8.844, 9.046, 12.192], [4.185, 9.996, 19.005]]}, "run_times": ["melt and quench of 2 cells with the learned potential PET-MAD, 64 runs (164 atoms): 2,164 to 11,485 s each on 4 vCPUs (AMD EPYC, Intel Xeon).", "r²SCAN relaxation, 126 runs (164 atoms): 118 to 1,470 s each on 16 vCPUs (AMD EPYC, Intel Xeon).", "HSE06 single point, 4 runs (164 atoms): 446 to 1,003 s each on 16 vCPUs (AMD EPYC, Intel Xeon)."]}